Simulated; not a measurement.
{"formula": "C16H14N2O4Zn", "space_group": "P-1", "property": "spin–orbit splittings at the band edges", "method": {"name": "r²SCAN with spin–orbit coupling", "program": "dft", "known_error": "In our tests on 11 semiconductors with no atom heavier than tellurium, r²SCAN's split-off energies were typically 5% under the measured ones (in Carrier and Wei, arXiv:cond-mat/0403409), while its gaps are usually too narrow, and its spin splittings have had only one test against measurement (Sakano et al., arXiv:1205.3005)."}, "notes": ["The bands, and so the gap, were made self-consistent with spin–orbit coupling, with no atom moved.", "The crystal has an inversion, which with time reversal keeps every level twofold, so no band's spins are split.", "Coordinates of k are in the reciprocal axes of the conventional cell.", "The remaining notes are on the crystal's structure and ground state.", "The gap in r²SCAN+rVV10 is typically 20 to 30% too narrow, by our tests."], "structure": {"cell": {"a": 8.08, "b": 8.883, "c": 11.086, "alpha": 92.65, "beta": 106.83, "gamma": 95.98}, "sites": [["N", "2i", 0.1259, 0.2564, 0.1545], ["N", "2i", 0.1444, 0.5524, 0.316], ["H", "2i", 0.0676, 0.7908, 0.0138], ["H", "2i", 0.1254, 0.1115, 0.6043], ["H", "2i", 0.125, 0.0993, 0.8725], ["H", "2i", 0.1544, 0.518, 0.5012], ["H", "2i", 0.157, 0.6011, 0.1382], ["H", "2i", 0.333, 0.2949, 0.3169], ["H", "2i", 0.369, 0.7396, 0.5929], ["H", "2i", 0.3539, 0.1019, 0.4733], ["H", "2i", 0.3745, 0.8296, 0.2157], ["H", "2i", 0.415, 0.062, 0.8734], ["H", "2i", 0.4074, 0.8416, 0.0018], ["H", "2i", 0.4289, 0.0135, 0.6139], ["H", "2i", 0.4568, 0.5572, 0.1189], ["H", "2i", 0.4577, 0.814, 0.782], ["Zn", "2i", 0.0286, 0.6399, 0.7549], ["C", "2i", 0.0493, 0.0048, 0.5601], ["C", "2i", 0.0625, 0.8726, 0.6374], ["C", "2i", 0.0687, 0.2022, 0.0333], ["C", "2i", 0.1757, 0.1418, 0.9711], ["C", "2i", 0.2041, 0.591, 0.4407], ["C", "2i", 0.2056, 0.638, 0.2383], ["C", "2i", 0.2926, 0.2485, 0.2191], ["C", "2i", 0.3022, 0.543, 0.8667], ["C", "2i", 0.3268, 0.7155, 0.4913], ["C", "2i", 0.3279, 0.7645, 0.2823], ["C", "2i", 0.3497, 0.1358, 0.037], ["C", "2i", 0.393, 0.8053, 0.4119], ["C", "2i", 0.407, 0.188, 0.1647], ["C", "2i", 0.4692, 0.4919, 0.9371], ["C", "2i", 0.4694, 0.0618, 0.5364], ["C", "2i", 0.4745, 0.0766, 0.9756], ["O", "2i", 0.0429, 0.2478, 0.405], ["O", "2i", 0.1766, 0.8834, 0.7433], ["O", "2i", 0.2032, 0.5922, 0.9264], ["O", "2i", 0.2621, 0.54, 0.7477]], "relaxed_in": "r²SCAN+rVV10", "starting_structure": "a measured one from the Crystallography Open Database"}, "values": {"r²SCAN_gap_without_the_coupling_eV": 3.11, "r²SCAN_gap_with_the_coupling_eV": 3.11, "valence_top_at": "zone-boundary point k = (0.5, −0.5, 0)", "conduction_bottom_at": "zone-boundary point k = (0, 0.5, 0)", "valence_spin_splitting_meV": 0, "valence_spin_splitting_coefficient_α_eV_Å": 0, "conduction_spin_splitting_meV": 0, "conduction_spin_splitting_coefficient_α_eV_Å": 0}, "ground_state": {"method": "r²SCAN+rVV10", "program": "dft", "energy_above_hull_meV_per_atom": 189, "magnetic_order": "none"}, "notes_on_the_results": {"notes": ["Without the coupling, neither edge is a threefold level that lies clear of the other bands, so no split-off energy is given."]}, "run_times": {"this_property": ["r²SCAN single point, 2 runs (74 atoms): 10 s (12 k-points) and 27 s (60 k-points) on 16 vCPUs (AMD EPYC).", "r²SCAN single point with band energies, 2 runs (74 atoms, 12 k-points): 27 s (bands at 45 k-points) and 40 s (bands at 95 k-points) on 16 vCPUs (AMD EPYC).", "r²SCAN+SOC single point with band energies (74 atoms, 12 k-points, with a search for the band edges over many further k-points): 35 s on 16 vCPUs (AMD EPYC).", "Together these used 37 vCPU-minutes."]}}